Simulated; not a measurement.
{"formula": "Sc3ZnGa3Ge2", "space_group": "P-62m", "property": "electric field gradients and quadrupole couplings", "method": {"name": "r²SCAN", "program": "dft", "known_error": "In our tests on 74 crystals, 83 quadrupole couplings of various elements lay typically 10% from the measured ones, and within 25% four times in five, though small ones can be far off."}, "notes": ["The gradients are for atoms at rest. Vzz is the tensor's principal value of largest size. A coupling is the size of eQVzz/h, for the isotope's tabulated quadrupole moment Q (Stone, IAEA, INDC(NDS)-0833, 2021)."], "caution": "Some of these results are doubtful; see the notes after them.", "values": {"sites": {"Sc": {"Vzz_1e21_V_per_m2": 1.22, "asymmetry": 0.12, "isotope": "45Sc", "quadrupole_coupling_size_MHz": 6.49, "highest_NQR_line_MHz": 1.39}, "Zn": {"Vzz_1e21_V_per_m2": -1.91, "asymmetry": 0.0, "isotope": "67Zn", "quadrupole_coupling_size_MHz": 5.62, "highest_NQR_line_MHz": 1.69}, "Ga": {"Vzz_1e21_V_per_m2": -3.0, "asymmetry": 0.34, "Vzz_axis": "along c", "isotope": "69Ga", "quadrupole_coupling_size_MHz": 12.4, "highest_NQR_line_MHz": 6.32}, "Ge": {"Vzz_1e21_V_per_m2": -8.72, "asymmetry": 0.0, "isotope": "73Ge", "quadrupole_coupling_size_MHz": 41.3, "highest_NQR_line_MHz": 6.89}}}, "structure": {"cell": {"a": 6.825, "c": 3.916}, "sites": [["Sc", "3f", 0.3982, 0, 0], ["Zn", "1a", 0, 0, 0], ["Ga", "3g", 0.7503, 0, 0.5], ["Ge", "2d", "1/3", "2/3", 0.5]], "relaxed_in": "r²SCAN", "starting_structure": "a calculated one from the Alexandria database"}, "ground_state": {"method": "r²SCAN", "program": "dft", "energy_above_hull_meV_per_atom": 58, "magnetic_order": "none"}, "notes_on_the_results": {"notes": ["By Löwdin's projections, Ga's p orbital along the axis of Vzz holds 0.99 electrons, and the two across it 0.77 each on average. These counts move charge from anions to cations, so they compare only between sites with like neighbours, and to about 0.03 electron. In our tests such counts followed large changes of a gradient, but not always those of about 10%.", "At Sc, Zn and Ge, a coarser mesh of k-points may change the gradient by up to a quarter, or by 0.04 × 10²¹ V/m² where it is small."]}, "run_times": {"this_property": ["r²SCAN single point with electric field gradients (9 atoms, 3,024 k-points): 20 s on 16 vCPUs (AMD EPYC).", "r²SCAN single point with electric field gradients (9 atoms, 1,600 k-points): 32 s on 4 vCPUs (AMD EPYC).", "r²SCAN single point (9 atoms, 832 k-points): 26 s on 4 vCPUs (AMD EPYC).", "Together these used 9.2 vCPU-minutes."]}}